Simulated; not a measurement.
{"material": "amorphous SiO₂/largely crystalline HfO₂ with an oxide layer of Nd, at 3.6×10¹⁴ cations/cm²", "family": "thinner and thicker dipole layers between amorphous silica and largely crystalline hafnia", "design": {"dopant": "Nd", "codopant": null, "share": 50, "cations": 4}, "added_cations_1e14_per_cm2": {"Nd": 3.63}, "method": "Learned potentials made this structure. NEP89 quenched the two films, and PET-MAD relaxed them, and then, with every mass set to 25 u, melted the middle of the stack at 5000 K, held it at 3200 K for 4.5 ps, cooled it to 1400 K in 9 ps and then to 100 K, and relaxed it. r²SCAN in our DFT code at 500 eV (PAW, Γ point, dipole correction) then relaxed it for up to 12 steps, towards 0.12 eV/Å. Atoms tagged 0 stayed where the potentials put them, and those tagged 2 moved as one body. The undoped stacks' and crystalline oxides' values were calculated beforehand in our DFT code, with the same PAW files. A threshold shift is the vacuum step of a blank, which is the same stack with a layer of HfO₂, less this stack's. The learned potential is poor for open 4f shells, so it melted La in place of Nd, and only the DFT relaxation tells the two apart. There Nd is trivalent, with its 4f electrons held in the core, so their levels are left out of the gap. The blank's layer has as many cations as this one. What HSE06 adds to the blank is taken from a blank with eight. No cell was tested for whether bonds still join the silica to the hafnia.", "check_against_measurements": "At this dose the method failed its check. With La, Al and Y, mean shifts from the blank were 0.165 V off, where predicting no shift gives 0.166, though the three came out in the measured order. From the stack with no layer, which wasn't the check's zero, they were 0.05 V off. The measured values were interpolated or scaled from other doses, and the other elements and quantities are unchecked at this one. No measured shift was compared for Nd.", "limits": "There is no silicon channel, gate metal or fixed charge, and the layer was put at the interface by hand. The potentials have no explicit long-range electrostatics. PET-MAD's energies favour large dipoles more than r²SCAN's do, so it probably exaggerates differences between layers. The slab's free faces can set its gap. The melt's height is fixed by an assumed volume for each oxide, which the added thickness mostly repeats.", "note": "This is one small glass. Its step scatters from glass to glass by 0.6 to 1.2 V, depending on the layer, so only the mean of many is a prediction. A state's shares are as our DFT code divides it among the atoms, and another division would give other shares.", "caution": "Some of these results are doubtful; see the notes after them.", "zero_of_the_shifts": "The blank only adds HfO₂ to HfO₂, which should shift nothing, yet its vacuum step lies 0.21 ± 0.05 V from that of the stack with no layer, for an unknown cause. So the zero of these shifts is unsure by about that much, and those from the blank were mostly more negative than the measured ones.", "threshold_shift_of_all_cells_V": {"mean": -0.3, "standard_error": 0.073, "cells": 127, "mean_from_the_stack_with_no_layer": -0.086}, "r2SCAN": {"vacuum_step_hafnia_less_silica_eV": -1.738, "slab_gap_eV": 4.278, "highest_filled_state_shares": {"O": 0.95, "Si": 0.01, "Hf": 0.03, "Nd": 0.01}, "lowest_empty_state_shares": {"O": 0.4, "Si": 0.0, "Hf": 0.6, "Nd": 0.0}, "threshold_shift_V": 0.032, "largest_force_left_eV_per_angstrom": 0.114, "dopants": {"Nd": {"effective_coordination_number": 5.31, "oxygen_bond_angstrom": 2.384, "share_of_its_oxygens_on_Si": 0.43, "share_of_its_oxygens_on_Hf": 0.83}}, "Si_O_Si_bridges": 42, "oxygens_on_one_Si": 12, "O_O_bonds": 0}, "structure_from_the_learned_potentials": {"cell_angstrom": [10.5, 10.5, 28.0], "elements": "O O O O O Si Si O Si Si Si Si O O O O O O Si O O O Si O Si Si O Si Si O O O O O O Si O O O O Si O O O O Si Si Si O O O Si Si Si O O O O O O O Si O O O Si O O Si Si O O Hf Hf O Hf Hf O Hf O O O O O Hf O O O O Hf O O Hf Hf Hf Hf Hf O Hf O O Hf Hf O O O O O O O O Hf O O Hf O Hf O O O O O Hf O O Hf O O O O O Hf O O O O Hf O Hf O O O Hf O O O Nd Nd Nd O O Nd O O", "tags": "1110001010101101001111000100110001011100111010110101001111011100011100002121211222111211111221211111222121112222222222212111111221222111211212221111111111", "positions_angstrom": [[7.734, 0.226, 10.503], [0.984, 8.181, 8.859], [9.499, 7.802, 14.754], [3.056, 2.138, 5.311], [9.836, 2.84, 7.604], [6.588, 8.017, 8.56], [9.666, 5.02, 12.458], [6.633, 6.939, 7.356], [2.572, 8.217, 9.208], [5.746, 5.693, 6.868], [5.887, 4.252, 10.995], [9.728, 3.36, 6.049], [9.714, 9.26, 10.261], [4.474, 2.056, 13.819], [7.892, 8.933, 8.406], [2.347, 5.071, 10.445], [4.562, 0.267, 6.478], [6.863, 2.815, 7.544], [7.827, 6.303, 10.495], [9.748, 10.461, 14.829], [8.346, 1.423, 12.874], [6.641, 7.381, 10.083], [1.737, 2.535, 6.145], [1.404, 1.349, 7.221], [3.181, 6.99, 6.724], [10.275, 7.825, 9.864], [0.522, 5.616, 8.553], [4.098, 9.515, 7.345], [9.758, 9.099, 13.885], [3.35, 10.19, 13.72], [2.936, 9.624, 8.496], [5.341, 8.984, 8.234], [10.031, 4.957, 6.174], [8.53, 9.367, 12.769], [1.696, 6.51, 6.323], [0.778, 5.416, 10.151], [2.474, 10.458, 11.295], [0.81, 9.147, 13.216], [3.284, 7.019, 8.358], [5.412, 4.876, 8.23], [4.842, 0.449, 13.76], [0.626, 1.811, 9.663], [7.204, 4.844, 10.211], [1.871, 3.975, 6.913], [4.779, 5.464, 11.074], [6.883, 3.196, 5.949], [1.907, 5.372, 13.558], [3.358, 6.195, 11.201], [3.531, 8.483, 6.222], [1.098, 1.209, 12.961], [0.426, 2.668, 5.189], [1.934, 10.261, 12.79], [5.512, 3.273, 8.344], [0.095, 1.511, 8.176], [9.22, 3.833, 13.466], [9.025, 6.81, 9.515], [0.553, 6.856, 10.909], [8.5, 6.094, 12.002], [6.562, 4.777, 5.82], [6.015, 0.139, 12.61], [10.364, 4.401, 11.055], [8.659, 10.055, 9.298], [9.449, 0.382, 8.078], [4.343, 6.039, 6.144], [8.344, 2.953, 5.341], [7.64, 0.122, 12.178], [5.335, 3.045, 9.958], [3.154, 7.72, 10.649], [0.892, 5.282, 7.014], [4.426, 1.811, 6.102], [4.299, 2.592, 7.525], [5.72, 2.302, 5.254], [7.353, 1.818, 22.381], [0.296, 3.176, 18.669], [2.1, 0.675, 22.8], [0.201, 8.477, 18.655], [3.853, 1.825, 22.381], [7.506, 9.458, 17.012], [8.9, 0.46, 16.93], [2.098, 5.929, 22.808], [0.35, 3.078, 20.802], [9.1, 8.368, 22.75], [0.134, 9.955, 17.278], [2.173, 9.149, 19.079], [3.603, 2.851, 18.692], [5.605, 0.675, 22.804], [8.891, 2.106, 15.657], [3.338, 3.802, 16.988], [9.139, 7.11, 18.402], [7.544, 3.092, 18.581], [9.346, 1.844, 18.36], [0.348, 5.604, 20.994], [3.848, 7.079, 22.378], [3.271, 3.314, 14.954], [9.101, 9.736, 21.272], [5.669, 5.434, 17.233], [7.4, 8.074, 18.588], [5.573, 3.981, 18.915], [9.945, 1.878, 14.009], [0.997, 7.139, 17.338], [9.098, 5.927, 22.811], [0.35, 1.821, 22.381], [5.602, 9.74, 21.276], [5.754, 6.887, 18.958], [5.6, 5.931, 22.808], [1.846, 1.839, 18.58], [5.647, 9.486, 19.076], [2.076, 4.447, 19.141], [7.353, 0.353, 20.983], [5.6, 3.117, 22.756], [9.101, 3.113, 22.764], [2.1, 9.742, 21.272], [2.097, 8.37, 22.744], [0.35, 8.33, 20.791], [7.351, 7.076, 22.38], [0.35, 0.357, 20.986], [9.1, 4.486, 21.289], [7.36, 3.076, 20.802], [5.597, 8.371, 22.75], [4.08, 9.164, 17.002], [3.851, 8.331, 20.792], [2.902, 6.35, 12.749], [2.025, 5.461, 17.214], [2.271, 5.314, 15.14], [6.251, 3.732, 12.431], [5.681, 10.447, 17.154], [3.783, 6.416, 17.548], [7.355, 8.325, 20.794], [3.849, 5.603, 20.995], [4.293, 1.31, 17.702], [3.854, 0.357, 20.988], [5.6, 4.491, 21.286], [2.102, 3.116, 22.756], [9.097, 4.26, 19.232], [7.014, 1.449, 17.548], [2.3, 3.834, 13.152], [0.349, 7.078, 22.378], [6.982, 6.838, 16.78], [4.06, 8.091, 18.684], [9.099, 0.67, 22.802], [8.982, 9.533, 19.203], [7.352, 5.603, 20.994], [2.098, 4.489, 21.285], [3.852, 3.078, 20.799], [0.314, 4.357, 17.054], [0.354, 5.736, 13.326], [2.265, 2.186, 11.026], [9.186, 6.137, 16.293], [6.803, 3.109, 14.514], [7.41, 4.25, 16.971], [5.169, 4.421, 15.417], [2.252, 0.21, 16.805], [1.85, 2.047, 15.423], [5.599, 0.244, 15.168]]}, "structure_after_r2SCAN": {"cell_angstrom": [10.5, 10.5, 28.0], "elements": "O O O O O Si Si O Si Si Si Si O O O O O O Si O O O Si O Si Si O Si Si O O O O O O Si O O O O Si O O O O Si Si Si O O O Si Si Si O O O O O O O Si O O O Si O O Si Si O O Hf Hf O Hf Hf O Hf O O O O O Hf O O O O Hf O O Hf Hf Hf Hf Hf O Hf O O Hf Hf O O O O O O O O Hf O O Hf O Hf O O O O O Hf O O Hf O O O O O Hf O O O O Hf O Hf O O O Hf O O O Nd Nd Nd O O Nd O O", "tags": "1110001010101101001111000100110001011100111010110101001111011100011100002121211222111211111221211111222121112222222222212111111221222111211212221111111111", "positions_angstrom": [[7.684, 0.223, 10.41], [0.987, 8.171, 8.878], [9.303, 7.665, 14.575], [3.056, 2.138, 5.311], [9.836, 2.84, 7.604], [6.588, 8.017, 8.56], [9.542, 4.93, 12.373], [6.633, 6.939, 7.356], [2.575, 8.226, 9.226], [5.746, 5.693, 6.868], [5.888, 4.193, 10.994], [9.728, 3.36, 6.049], [9.706, 9.249, 10.249], [4.003, 1.894, 13.064], [7.892, 8.933, 8.406], [2.325, 5.024, 10.376], [4.562, 0.267, 6.478], [6.863, 2.815, 7.544], [7.789, 6.278, 10.46], [9.58, 10.324, 14.589], [8.098, 1.291, 12.84], [6.615, 7.366, 10.072], [1.737, 2.535, 6.145], [1.404, 1.349, 7.221], [3.181, 6.99, 6.724], [10.265, 7.803, 9.862], [0.522, 5.616, 8.553], [4.098, 9.515, 7.345], [9.562, 8.942, 13.683], [3.151, 9.992, 13.546], [2.936, 9.624, 8.496], [5.341, 8.984, 8.234], [10.031, 4.957, 6.174], [8.316, 9.224, 12.599], [1.696, 6.51, 6.323], [0.75, 5.38, 10.133], [2.352, 10.274, 11.111], [0.61, 8.97, 13.001], [3.284, 7.019, 8.358], [5.412, 4.876, 8.23], [4.564, 0.384, 13.349], [0.614, 1.824, 9.649], [7.181, 4.81, 10.181], [1.871, 3.975, 6.913], [4.766, 5.395, 11.085], [6.883, 3.196, 5.949], [1.759, 5.268, 13.344], [3.346, 6.13, 11.13], [3.531, 8.483, 6.222], [0.932, 1.026, 12.73], [0.426, 2.668, 5.189], [1.745, 10.073, 12.572], [5.512, 3.273, 8.344], [0.095, 1.511, 8.176], [9.099, 3.708, 13.343], [9.003, 6.799, 9.507], [0.537, 6.818, 10.9], [8.421, 6.058, 11.974], [6.562, 4.777, 5.82], [5.813, -0.058, 12.343], [10.279, 4.381, 10.983], [8.666, 10.049, 9.273], [9.449, 0.382, 8.078], [4.343, 6.039, 6.144], [8.344, 2.953, 5.341], [7.462, 0.014, 12.042], [5.322, 3.009, 9.944], [3.19, 7.676, 10.635], [0.892, 5.282, 7.014], [4.426, 1.811, 6.102], [4.299, 2.592, 7.525], [5.72, 2.302, 5.254], [7.156, 1.679, 21.924], [0.076, 2.978, 18.226], [1.903, 0.535, 22.344], [0.021, 8.3, 18.216], [3.655, 1.686, 21.924], [7.278, 9.311, 16.547], [8.753, 0.236, 16.68], [1.9, 5.789, 22.352], [0.152, 2.939, 20.345], [8.903, 8.229, 22.293], [0.03, 9.798, 16.903], [2.008, 8.975, 18.61], [3.387, 2.641, 18.29], [5.407, 0.535, 22.347], [8.894, 1.981, 15.51], [3.182, 3.628, 16.639], [8.931, 6.96, 18.042], [7.36, 2.94, 18.166], [9.094, 1.643, 18.139], [0.15, 5.464, 20.537], [3.65, 6.939, 21.922], [3.141, 3.148, 14.58], [8.903, 9.597, 20.815], [5.457, 5.254, 16.833], [7.177, 7.902, 18.13], [5.399, 3.835, 18.487], [9.846, 1.749, 13.817], [0.762, 6.917, 16.943], [8.9, 5.787, 22.354], [0.152, 1.682, 21.925], [5.404, 9.6, 20.819], [5.536, 6.734, 18.556], [5.402, 5.791, 22.351], [1.628, 1.656, 18.132], [5.463, 9.344, 18.616], [1.85, 4.262, 18.729], [7.155, 0.214, 20.526], [5.402, 2.977, 22.299], [8.904, 2.974, 22.307], [1.902, 9.603, 20.815], [1.899, 8.23, 22.287], [0.152, 8.19, 20.334], [7.153, 6.936, 21.924], [0.152, 0.217, 20.529], [8.902, 4.346, 20.832], [7.162, 2.937, 20.346], [5.399, 8.231, 22.293], [3.942, 9.013, 16.504], [3.653, 8.191, 20.335], [2.801, 6.264, 12.652], [1.845, 5.27, 16.876], [2.214, 5.102, 14.875], [6.261, 3.638, 12.406], [5.5, 10.326, 16.701], [3.592, 6.278, 17.113], [7.157, 8.186, 20.337], [3.652, 5.463, 20.538], [4.09, 1.08, 17.391], [3.656, 0.217, 20.531], [5.403, 4.351, 20.829], [1.904, 2.976, 22.299], [8.906, 4.133, 18.761], [6.817, 1.338, 17.066], [2.064, 3.733, 12.857], [0.151, 6.938, 21.921], [6.796, 6.65, 16.407], [3.876, 7.962, 18.217], [8.901, 0.53, 22.345], [8.774, 9.419, 18.696], [7.154, 5.463, 20.538], [1.9, 4.35, 20.828], [3.654, 2.939, 20.342], [0.139, 4.171, 16.619], [0.203, 5.654, 13.276], [2.289, 2.075, 11.017], [9.021, 5.92, 16.004], [6.769, 2.816, 14.422], [7.253, 4.092, 16.526], [4.992, 4.113, 15.085], [2.114, 0.032, 16.428], [1.744, 1.875, 15.112], [5.324, 0.57, 14.79]]}, "notes_on_the_results": {"known_limit": "Where our DFT code holds a lanthanide's 4f shell in the core, it uses pslibrary's PAW files with an added f projector. That projector was set by agreement with VASP, so a repeat in VASP isn't wholly independent. "}, "run_times": ["melt and quench of 2 cells with the learned potential PET-MAD, 64 runs (154 atoms): 2,499 to 5,071 s each on 4 vCPUs (AMD EPYC, Intel Xeon).", "r²SCAN relaxation in our DFT code, 127 runs (154 atoms): 107 to 627 s each on 16 vCPUs (AMD EPYC, Intel Xeon).", "HSE06 single point in our DFT code, 4 runs (154 atoms): 523 to 857 s each on 16 vCPUs (AMD EPYC, Intel Xeon)."]}